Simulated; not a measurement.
{"formula": "W5Mo6Al", "space_group": "Immm", "property": "Bader charges", "method": {"name": "r²SCAN, with Bader's analysis of the density", "program": "our DFT code", "known_error": "In our tests on over 100 crystals, our DFT code's and VASP's mean charges of an element differed by 0.01 e in the median, and by about 0.3 e at most, in perchlorates, where our DFT code's match a calculation with all the electrons."}, "notes": ["Sites are numbered by element in the order of the structure's list, and are given only where an element's atoms differ by 0.05 e or more.", "A Bader charge is not an oxidation state: in a salt it's usually smaller, and in an alloy it also counts how the atoms share the space.", "Our own script averages the atoms' charges, and gives any maximum of the density on a bond between two like atoms of a non-metal or metalloid to those atoms.", "Electrons between the atoms, as in an electride, count as an atom's unless the density has a maximum there.", "The values leave out spin–orbit coupling."], "values": {"mean_charges_e": {"W": -0.1, "Mo": -0.1, "Al": 1.08}, "charges_of_unlike_sites_e": {"W1": -0.11, "W2": -0.16, "W3": -0.03, "Mo1": -0.2, "Mo2": -0.04}, "mean_basin_volumes_Å3": {"W": 16.7, "Mo": 15.9, "Al": 9.2}}, "structure": {"cell": {"a": 4.453, "b": 6.319, "c": 13.345}, "sites": [["W", "2a", 0, 0, 0], ["W", "4i", 0, 0, 0.3376], ["W", "4j", 0.5, 0, 0.1675], ["Mo", "4h", 0, 0.2545, 0.5], ["Mo", "8l", 0, 0.2481, 0.1683], ["Al", "2d", 0.5, 0, 0.5]], "relaxed_in": "r²SCAN", "starting_structure": "a calculated one from the Alexandria database"}, "ground_state": {"method": "r²SCAN", "program": "our DFT code", "energy_above_hull_meV_per_atom": 68, "magnetic_order": "none"}, "run_times": {"this_property": ["Our DFT code, r²SCAN single point with Bader charges (12 atoms, 480 k-points): 15 s on 16 vCPUs (AMD EPYC)."]}}